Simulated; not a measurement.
{"formula": "Ba3ScB9O18", "space_group": "P6_3/m", "property": "orbital make-up of the electronic states", "method": {"name": "r²SCAN, with Löwdin's projections of the states", "program": "our DFT code", "known_error": "In our tests on 61 crystals, our DFT code and VASP agreed within 0.05 eV on a centre and 1 point on a share nine times in ten, but another choice of orbitals often changes a share by 10 to 60% of itself, and typically moves a centre by 0.1 eV, or by 0.3 for an early metal's d and 0.7 for a metal's p."}, "notes": ["Our DFT code projects the states on free atoms' orbitals, made orthogonal by Löwdin's method, and our own script averages over energy, so counts and shares are approximate.", "A shell's centre is the mean energy of the middle 80% of its filled states, over all its element's atoms, and its marks are the means around their 10% and 90% points. Its count includes its share of the bonds, so a formally empty shell has one too.", "What a shell has below the lowest energy that is counted, as in the 2s bands of N, O and F, is left out, so its count can be short.", "Energies are from the valence-band top, and states are counted down to −12 eV, or −17 for Ba 5p. A shell may have gaps between its marks, so its centre is a mean and needn't be a level. Weight in a distant band can pull a mark far out, and the centre too.", "The shares of the highest filled and the lowest empty state are means over any states that are degenerate with them. Those within 0.3 eV can differ, since a flatter band nearby can outweigh that state.", "The rest of the states lies in shells that aren't named, such as most elements' outer s, or in no orbital, as between the atoms. Most metals' empty p shells aren't projected on, so their neighbours' counts and shares take in part of that weight.", "The empty d shell of Ba is projected on for the shares, and not for the counts.", "The d shells of Ba and Sc are wide enough to take in part of the neighbours' states, so their weight in the filled states can be too high.", "These states are calculated without spin–orbit coupling, which would split Ba 5p.", "The remaining notes are on the crystal's structure and ground state.", "The gap in r²SCAN is typically 20 to 30% too narrow, by our tests."], "values": {"filled_shells": {"Ba 5p": {"electrons_per_atom": 5.9, "centre_eV": -9.97, "lower_mark_eV": -10.1, "upper_mark_eV": -8.9}, "Sc 3d": {"electrons_per_atom": 1.1, "centre_eV": -2.57, "lower_mark_eV": -4.6, "upper_mark_eV": -0.9}, "B 2p": {"electrons_per_atom": 1.1, "centre_eV": -4.83, "lower_mark_eV": -7.5, "upper_mark_eV": -1.8}, "O 2p": {"electrons_per_atom": 5.0, "centre_eV": -2.73, "lower_mark_eV": -7.1, "upper_mark_eV": -0.6}}, "shares_within_0.3_eV_of_the_valence_band_top_percent": {"O 2p": 93, "Ba 5d": 3, "B 2p": 1, "the rest": 3}, "shares_within_0.3_eV_of_the_conduction_band_bottom_percent": {"Sc 3d": 85, "O 2p": 5, "B 2p": 5, "Ba 5d": 2, "the rest": 2}, "shares_of_the_highest_filled_state_percent": {"O 2p": 93, "Ba 5d": 3, "the rest": 3}, "shares_of_the_lowest_empty_state_percent": {"Sc 3d": 84, "B 2p": 6, "O 2p": 4, "Ba 5d": 4, "the rest": 1}}, "structure": {"cell": {"a": 7.165, "c": 16.418}, "sites": [["Ba", "2a", 0, 0, 0.25], ["Ba", "4f", "1/3", "2/3", 0.1268], ["Sc", "2b", 0, 0, 0], ["B", "6h", 0.4947, 0.115, 0.25], ["B", "12i", 0.1691, 0.4447, 0.5787], ["O", "6h", 0.0844, 0.4163, 0.25], ["O", "6h", 0.4564, 0.2894, 0.25], ["O", "12i", 0.012, 0.2413, 0.5781], ["O", "12i", 0.1199, 0.6116, 0.5785]], "relaxed_in": "r²SCAN", "starting_structure": "a calculated one from the Materials Project"}, "ground_state": {"method": "r²SCAN", "program": "our DFT code", "energy_above_hull_meV_per_atom": 1, "magnetic_order": "none"}, "notes_on_the_results": {"notes": ["The highest energy at which Ba 5p holds most of the states is −9.79 eV, and the next band begins 1.90 eV above that."]}, "run_times": {"this_property": ["Our DFT code, r²SCAN single point with density of states, 2 runs (62 atoms, 48 k-points, 324-point k-mesh for the density of states): 60 to 86 s each on 16 vCPUs (AMD EPYC).", "Of these, the runs added for the analysis of the shells (methods run: r²SCAN) used 16 vCPU-minutes.", "Of these, the runs added for the analysis of the band edges (methods run: r²SCAN) used 23 vCPU-minutes.", "A calculation may also rest on runs that weren't added for it."]}}